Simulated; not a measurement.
{"material": "amorphous SiO₂/largely crystalline HfO₂ with an oxide layer of 75% Zr and 25% Lu", "family": "dipole layers between amorphous silica and largely crystalline hafnia", "design": {"dopant": "Zr", "codopant": "Lu", "share": 25}, "added_cations_1e14_per_cm2": {"Lu": 1.81, "Zr": 5.44}, "method": "Learned potentials made this structure. NEP89 quenched the two films, and PET-MAD relaxed them, and then, with every mass set to 25 u, melted the middle of the stack at 5000 K, held it at 3200 K for 4.5 ps, cooled it to 1400 K in 9 ps and then to 100 K, and relaxed it. r²SCAN at 500 eV (PAW, Γ point, dipole correction) then relaxed it for up to 12 steps, towards 0.12 eV/Å. Atoms tagged 0 stayed where the potentials put them, and those tagged 2 moved as one body. The undoped stacks' and crystalline oxides' values were calculated beforehand in the DFT code, with the same PAW files. A threshold shift is the vacuum step of a blank, which is the same stack with a layer of HfO₂, less this stack's.", "check_against_measurements": "This method missed its check: for six elements, differences between mean shifts were 0.32 V off, where 0.25 was allowed and predicting no change gives 0.44. That supports a large change's direction, and not its size. The other quantities are unchecked. No measured shift was compared for Lu. No measured shift was compared for Zr.", "limits": "There is no silicon channel, gate metal or fixed charge, and the layer was put at the interface by hand. The potentials have no explicit long-range electrostatics. PET-MAD's energies favour large dipoles more than r²SCAN's do, so it probably exaggerates differences between layers. The slab's free faces can set its gap. The melt's height is fixed by an assumed volume for each oxide, which the added thickness mostly repeats.", "note": "This is one small glass. Its step scatters from glass to glass by 0.6 to 1.2 V, depending on the layer, so only the mean of many is a prediction. A state's shares are as the DFT code divides it among the atoms, and another division would give other shares.", "zero_of_the_shifts": "The blank only adds HfO₂ to HfO₂, which should shift nothing, yet its vacuum step lies 0.26 ± 0.05 V from that of the stack with no layer, for an unknown cause. So the zero of these shifts is unsure by about that much, and those from the blank were mostly more negative than the measured ones. This layer's mean shift is negative from the blank and positive from the stack with no layer, so the calculation doesn't show which way it moves a threshold.", "threshold_shift_of_all_cells_V": {"mean": -0.093, "standard_error": 0.061, "cells": 127, "mean_from_the_stack_with_no_layer": 0.165}, "r2SCAN": {"vacuum_step_hafnia_less_silica_eV": -0.608, "slab_gap_eV": 4.101, "highest_filled_state_shares": {"O": 0.95, "Si": 0.0, "Hf": 0.05, "Zr": 0.0, "Lu": 0.0}, "lowest_empty_state_shares": {"O": 0.57, "Si": 0.41, "Hf": 0.0, "Zr": 0.01, "Lu": 0.01}, "threshold_shift_V": -1.069, "largest_force_left_eV_per_angstrom": 0.328, "dopants": {"Lu": {"effective_coordination_number": 5.66, "oxygen_bond_angstrom": 2.225, "share_of_its_oxygens_on_Si": 0.45, "share_of_its_oxygens_on_Hf": 0.36}, "Zr": {"effective_coordination_number": 5.43, "oxygen_bond_angstrom": 2.097, "share_of_its_oxygens_on_Si": 0.38, "share_of_its_oxygens_on_Hf": 0.46}}, "Si_O_Si_bridges": 41, "oxygens_on_one_Si": 13, "O_O_bonds": 0}, "structure_from_the_learned_potentials": {"cell_angstrom": [10.5, 10.5, 29.0], "elements": "O O O O Si O O Si Si Si O O Si O O O O Si Si O O O O O Si Si O Si O O O O O Si Si Si O Si Si Si Si O O O O O O Si O O O O O O O O O O Si Si Si O O Si O O Si O O O Si O O O Hf O O Hf O O O Hf O O Hf O Hf Hf O O O O Hf Hf Hf O O O Hf Hf O O O O O O O Hf Hf Hf Hf O O Hf Hf O O O O Hf O O Hf Hf O Hf O Hf O O O Hf O O O O O O Hf O O O O O Zr Lu O O O O O O O O O O Zr Zr O Zr O O Zr Lu O O Zr", "tags": "01001011111001110110111010011010100000000111001001101010000100000110111021211212122221222112111221122222221111111222111112112112121212122222121111111111111111111111111", "positions_angstrom": [[6.782, 2.084, 7.413], [8.726, 8.824, 10.523], [2.41, 1.189, 8.211], [6.141, 0.869, 5.174], [4.806, 7.931, 10.276], [6.708, 7.78, 6.442], [5.698, 5.811, 13.612], [0.404, 0.722, 11.346], [10.135, 4.899, 9.613], [6.338, 5.368, 15.025], [0.218, 5.978, 10.654], [4.824, 8.987, 5.295], [7.979, 6.825, 6.86], [6.695, 3.094, 11.348], [3.946, 7.473, 14.519], [4.169, 9.52, 10.033], [10.348, 5.186, 8.095], [2.814, 0.011, 9.594], [7.908, 7.719, 9.694], [9.706, 1.882, 7.816], [1.9, 0.794, 10.69], [7.842, 4.847, 14.786], [8.244, 6.309, 10.53], [5.014, 4.557, 7.611], [5.391, 2.546, 10.64], [10.426, 5.354, 6.48], [1.465, 5.712, 6.028], [9.435, 6.212, 11.691], [1.989, 9.173, 9.294], [2.702, 5.34, 8.306], [9.36, 7.372, 15.733], [10.083, 3.88, 5.924], [2.834, 9.141, 16.658], [9.359, 0.531, 8.65], [7.016, 2.098, 5.801], [4.957, 0.007, 5.902], [5.346, 5.989, 5.352], [6.513, 0.741, 8.27], [1.21, 9.049, 7.934], [5.143, 7.518, 5.962], [9.977, 2.309, 6.27], [6.35, 8.111, 9.744], [10.496, 1.778, 12.51], [0.738, 3.808, 14.393], [9.336, 6.486, 5.985], [7.905, 10.429, 8.289], [4.435, 3.699, 9.915], [2.366, 6.455, 7.179], [0.948, 1.643, 5.935], [8.043, 9.782, 12.943], [5.854, 1.315, 9.634], [7.331, 5.355, 7.049], [9.499, 7.522, 12.628], [8.602, 1.874, 5.461], [4.457, 6.436, 9.625], [1.222, 7.476, 7.724], [6.362, 3.542, 5.4], [3.753, 7.246, 6.825], [2.174, 0.802, 6.615], [4.374, 6.692, 13.153], [5.979, 4.816, 6.33], [10.334, 9.829, 8.209], [5.356, 10.391, 7.5], [4.13, 4.898, 8.927], [1.809, 9.721, 6.586], [4.711, 7.668, 11.892], [3.864, 1.567, 13.128], [3.577, 0.885, 5.794], [9.694, 0.917, 10.204], [4.247, 1.933, 11.608], [9.172, 9.06, 12.086], [8.545, 7.534, 8.18], [7.756, 5.539, 22.0], [9.759, 4.014, 19.606], [2.504, 6.658, 22.296], [2.389, 6.634, 20.05], [2.465, 1.401, 16.013], [9.506, 1.407, 22.298], [8.24, 9.505, 18.414], [7.754, 8.065, 21.808], [8.138, 1.862, 17.923], [4.254, 4.074, 23.396], [4.246, 2.818, 21.813], [6.005, 8.031, 23.759], [2.504, 1.409, 22.298], [6.2, 6.751, 20.091], [6.006, 6.657, 22.291], [4.254, 9.324, 23.394], [2.507, 5.224, 23.826], [6.117, 9.128, 15.408], [0.13, 9.749, 11.982], [0.752, 8.065, 21.81], [7.642, 8.408, 16.582], [4.56, 8.186, 16.265], [4.129, 2.763, 19.706], [6.008, 5.223, 23.82], [0.753, 2.815, 21.815], [9.506, 7.136, 20.057], [2.449, 0.261, 17.918], [6.006, 1.407, 22.296], [9.506, 2.78, 23.768], [2.502, 8.031, 23.766], [6.005, 10.471, 23.823], [2.506, 10.473, 23.824], [4.254, 0.292, 22.004], [7.754, 2.815, 21.812], [5.996, 8.26, 17.937], [9.457, 0.438, 17.395], [7.681, 8.096, 19.69], [0.7, 2.531, 19.759], [5.951, 5.993, 18.229], [4.592, 4.563, 18.923], [0.567, 9.909, 14.981], [0.755, 9.32, 23.395], [7.756, 9.319, 23.393], [9.506, 10.47, 23.824], [5.696, 4.191, 15.955], [9.606, 4.569, 16.623], [7.857, 2.056, 13.965], [1.028, 8.002, 19.597], [2.28, 9.455, 19.409], [7.756, 0.29, 22.006], [2.676, 5.455, 18.276], [7.852, 2.804, 19.639], [9.504, 8.028, 23.762], [9.457, 5.502, 18.346], [2.507, 1.545, 20.21], [7.757, 4.073, 23.393], [0.727, 1.26, 18.19], [9.504, 5.222, 23.822], [4.024, 1.599, 18.043], [0.756, 4.072, 23.399], [2.974, 4.321, 16.469], [6.004, 2.782, 23.764], [4.082, 6.623, 17.474], [0.756, 0.288, 22.005], [0.757, 5.537, 22.006], [2.504, 2.782, 23.77], [9.507, 6.656, 22.293], [4.246, 8.067, 21.81], [9.433, 1.527, 20.218], [4.254, 5.541, 22.005], [6.007, 2.031, 20.1], [7.992, 6.858, 18.07], [6.889, 0.311, 14.335], [7.88, 2.902, 15.966], [9.343, 4.988, 12.727], [9.851, 1.773, 15.89], [1.222, 6.377, 15.06], [9.5, 3.635, 10.199], [0.828, 6.466, 18.02], [6.355, 6.627, 16.07], [2.406, 0.945, 13.284], [3.19, 5.625, 12.899], [5.047, 0.61, 13.654], [0.276, 9.139, 17.725], [4.318, 2.51, 16.122], [0.923, 1.391, 14.597], [6.072, 1.591, 15.938], [9.855, 5.468, 14.847], [2.165, 3.807, 19.226], [7.414, 4.474, 18.55], [0.788, 8.293, 15.964], [8.621, 2.962, 12.128], [8.368, 10.136, 15.879], [3.775, 2.948, 14.127], [2.451, 4.724, 14.541]]}, "structure_after_r2SCAN": {"cell_angstrom": [10.5, 10.5, 29.0], "elements": "O O O O Si O O Si Si Si O O Si O O O O Si Si O O O O O Si Si O Si O O O O O Si Si Si O Si Si Si Si O O O O O O Si O O O O O O O O O O Si Si Si O O Si O O Si O O O Si O O O Hf O O Hf O O O Hf O O Hf O Hf Hf O O O O Hf Hf Hf O O O Hf Hf O O O O O O O Hf Hf Hf Hf O O Hf Hf O O O O Hf O O Hf Hf O Hf O Hf O O O Hf O O O O O O Hf O O O O O Zr Lu O O O O O O O O O O Zr Zr O Zr O O Zr Lu O O Zr", "tags": "01001011111001110110111010011010100000000111001001101010000100000110111021211212122221222112111221122222221111111222111112112112121212122222121111111111111111111111111", "positions_angstrom": [[6.782, 2.084, 7.413], [8.697, 8.888, 10.457], [2.41, 1.189, 8.211], [6.141, 0.869, 5.174], [4.818, 8.005, 10.165], [6.708, 7.78, 6.442], [6.134, 6.077, 13.304], [0.459, 0.751, 11.326], [10.425, 4.954, 9.633], [6.58, 5.489, 14.757], [0.102, 6.247, 10.546], [4.824, 8.987, 5.295], [7.979, 6.825, 6.86], [6.849, 3.23, 11.156], [4.191, 7.373, 14.434], [4.172, 9.58, 9.912], [10.348, 5.186, 8.095], [2.808, 0.034, 9.555], [7.86, 7.78, 9.649], [9.706, 1.882, 7.816], [1.95, 0.843, 10.664], [8.105, 4.989, 14.737], [8.053, 6.411, 10.559], [5.014, 4.557, 7.611], [5.507, 2.59, 10.6], [10.426, 5.354, 6.48], [1.465, 5.712, 6.028], [9.307, 6.344, 11.607], [1.967, 9.191, 9.303], [2.702, 5.34, 8.306], [9.66, 7.544, 15.586], [10.083, 3.88, 5.924], [3.132, 9.228, 16.479], [9.359, 0.531, 8.65], [7.016, 2.098, 5.801], [4.957, 0.007, 5.902], [5.346, 5.989, 5.352], [6.513, 0.741, 8.27], [1.21, 9.049, 7.934], [5.143, 7.518, 5.962], [9.977, 2.309, 6.27], [6.319, 8.207, 9.554], [10.643, 1.832, 12.484], [0.962, 4.031, 14.198], [9.336, 6.486, 5.985], [7.905, 10.429, 8.289], [4.433, 3.68, 9.908], [2.366, 6.455, 7.179], [0.948, 1.643, 5.935], [8.046, 9.996, 12.792], [5.902, 1.32, 9.634], [7.331, 5.355, 7.049], [9.396, 7.623, 12.593], [8.602, 1.874, 5.461], [4.462, 6.464, 9.593], [1.222, 7.476, 7.724], [6.362, 3.542, 5.4], [3.753, 7.246, 6.825], [2.174, 0.802, 6.615], [4.661, 6.764, 12.984], [5.979, 4.816, 6.33], [10.334, 9.829, 8.209], [5.356, 10.391, 7.5], [4.13, 4.898, 8.927], [1.809, 9.721, 6.586], [4.813, 7.855, 11.784], [3.901, 1.639, 13.102], [3.577, 0.885, 5.794], [9.713, 0.939, 10.203], [4.5, 1.872, 11.645], [9.149, 9.164, 12.01], [8.545, 7.534, 8.18], [8.118, 5.569, 21.752], [10.082, 4.08, 19.323], [2.866, 6.688, 22.049], [2.73, 6.67, 19.846], [2.724, 1.526, 15.898], [9.868, 1.436, 22.05], [8.608, 9.529, 18.11], [8.115, 8.095, 21.56], [8.608, 1.836, 17.746], [4.616, 4.104, 23.149], [4.608, 2.848, 21.566], [6.366, 8.061, 23.512], [2.865, 1.439, 22.05], [6.588, 6.744, 19.866], [6.368, 6.687, 22.044], [4.615, 9.353, 23.147], [2.868, 5.254, 23.579], [6.319, 9.222, 15.237], [0.147, 9.776, 11.943], [1.113, 8.094, 21.563], [7.906, 8.487, 16.362], [4.83, 8.226, 16.129], [4.501, 2.79, 19.454], [6.369, 5.252, 23.573], [1.114, 2.845, 21.568], [9.849, 7.174, 19.806], [2.802, 0.365, 17.793], [6.367, 1.437, 22.049], [9.867, 2.809, 23.521], [2.864, 8.061, 23.518], [6.366, 10.501, 23.576], [2.867, 10.503, 23.577], [4.616, 0.322, 21.757], [8.116, 2.845, 21.565], [6.337, 8.321, 17.774], [9.882, 0.417, 17.043], [8.007, 8.159, 19.426], [1.039, 2.6, 19.522], [6.286, 6.017, 18.029], [4.957, 4.583, 18.684], [0.73, 10.214, 15.233], [1.116, 9.35, 23.148], [8.117, 9.349, 23.146], [9.867, 10.5, 23.577], [5.718, 4.284, 15.398], [9.994, 4.733, 16.4], [8.037, 2.234, 13.872], [1.401, 8.066, 19.403], [2.683, 9.481, 19.214], [8.117, 0.32, 21.759], [3.019, 5.482, 18.09], [8.214, 2.822, 19.376], [9.865, 8.058, 23.515], [9.838, 5.632, 18.128], [2.862, 1.55, 19.92], [8.118, 4.103, 23.145], [1.049, 1.315, 17.975], [9.865, 5.252, 23.575], [4.394, 1.669, 17.777], [1.117, 4.101, 23.152], [3.163, 4.427, 16.307], [6.365, 2.812, 23.517], [4.416, 6.697, 17.363], [1.117, 0.318, 21.758], [1.118, 5.567, 21.759], [2.865, 2.812, 23.522], [9.868, 6.686, 22.046], [4.608, 8.097, 21.563], [9.801, 1.594, 20.015], [4.615, 5.571, 21.758], [6.376, 2.053, 19.856], [8.302, 6.882, 17.834], [7.109, 0.521, 14.355], [8.235, 3.085, 15.948], [9.388, 5.081, 12.579], [10.11, 1.992, 15.694], [1.447, 6.596, 14.77], [10.055, 3.623, 10.28], [1.2, 6.545, 17.779], [6.585, 6.686, 15.884], [2.56, 0.804, 13.221], [3.565, 5.626, 12.693], [5.086, 1.074, 14.055], [0.604, 9.145, 17.649], [4.64, 2.486, 15.791], [1.213, 1.699, 14.519], [6.497, 1.753, 15.999], [10.092, 5.642, 14.631], [2.542, 3.868, 19.11], [7.72, 4.407, 18.099], [1.124, 8.412, 15.861], [8.771, 3.01, 12.034], [8.571, 10.25, 15.625], [3.599, 3.069, 13.907], [2.706, 4.95, 14.411]]}, "run_times": ["melt and quench of 2 cells with the learned potential PET-MAD, 64 runs (167 atoms): 2,313 to 8,141 s each on 4 vCPUs (AMD EPYC, Intel Xeon).", "r²SCAN relaxation, 128 runs (167 atoms): 123 to 738 s each on 16 vCPUs (AMD EPYC, Intel Xeon).", "HSE06 single point, 4 runs (167 atoms): 659 to 696 s each on 16 vCPUs (AMD EPYC)."]}